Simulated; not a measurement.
{"material": "V₃B₂ on c-BN(001)", "family": "contacts to nitride semiconductors", "design": {"semiconductor": "c-BN", "face": "(001)", "contact": "V3B2"}, "name": "V₃B₂ on c-BN(001)", "semiconductor": "c-BN", "semiconductor_face": "(001)", "contact": "V3B2", "contact_structure": "relaxed from COD 1510850", "contact_space_group": "P4/mbm", "spin": "none, so any magnetic order is left out", "terminating_element": null, "segregated_element": null, "method": "Periodic cells of alternating semiconductor and contact, each with two interfaces and its own orientation of the contact, which takes the strain. The learned potential PET-MAD chose each cell's endings and arrangement. Our DFT code then relaxed all but the semiconductor's middle in r²SCAN (PAW, 480 eV). A barrier joins r²SCAN's Fermi level to the bulk's HSE06 band edges through the electrostatic potential in that middle, with spin–orbit coupling in the valence edge. It and the interface energy are means of the cell's two interfaces. The interface energy is against the bulk semiconductor and the strained contact, whose strain energy is the learned potential's, at the chemical potentials given, which are in the middle of any range that is left free, and against the pure element for any added atoms. That with no reservoir has each cell at the potentials that favour it least, of those that the two crystals allow. A relaxation has settled once its forces are under 0.12 eV/Å and the next step promises under 0.03 eV, or once they are under 0.35 eV/Å and two steps have gained under 0.03 eV.", "check_against_measurements": {"summary": "This method failed its comparison with measurements on such contacts. Against published electron barriers of 13 contacts on GaN and AlN, it was 1.16 eV off (root mean square), though studies of n-type and p-type layers differ by more than that among themselves. Within one study, the difference between two contacts was 1.00 eV off, which is worse than the 0.42 eV of predicting none. AlGaN₂, BN, most compounds and interface energies are unchecked. That comparison came before the search was made to favour stoichiometric faces, and a rerun of most of its cases was still worse than predicting none. The calculated gaps of GaN and AlN are 3.15 and 5.61 eV, against a measured 3.43 (Liu et al., MRS Proceedings) and 6.02 (Physical Review B 82, 075208, 2010). So these values are this method's, and aren't known to be a real contact's.", "properties": {}}, "notes": ["with one cell, the barrier is that of the arrangement found, and another search could give a different one", "every interface is clean and at 0 K; the search lets the outer 3 to 4 Å of each crystal mix, which for a reactive metal can take up most or all of the contact, as that may be only 11 Å thick", "the search is short and can miss the lowest arrangement, and the barriers have no image lowering or band bending", "the k-mesh is shifted to leave out the zone's centre, so states at a band's very edge aren't sampled; a negative barrier means that the Fermi level lies in the band, and its size is rough", "VASP supplied the band edges' small steps from the k-mesh to the true extrema, and the spin–orbit shift", "in choosing the cells, any more or less N than a stoichiometric face has was priced at whichever end of the semiconductor's range of chemical potentials favours it least"], "electron_barrier_eV": 3.12, "hole_barrier_eV": 2.66, "hse06_band_gap_eV": 5.78, "interface_energy_J_per_m2": 3.99, "interface_energy_with_no_reservoir_J_per_m2": 4.89, "values_are": "means over the cells", "cells_without_a_result": 0, "barrier_standard_error_eV": 0.86, "barrier_standard_error_is": "from the difference between a cell's two interfaces", "chemical_potentials_against_the_elements_eV": {"B": -0.99, "N": -1.65, "V": -0.66}, "cells": [{"contact_face": "(001)", "contact_strains_percent": [0.2, 0.2], "area_angstrom2": 32.6, "formula": "B62N47V28", "electron_barrier_eV": 3.12, "hole_barrier_eV": 2.66, "interface_energy_J_per_m2": 3.99, "rough_electron_barriers_at_the_semiconductors_upper_and_lower_faces_from_the_field_in_its_middle_eV": [3.98, 2.26], "k_mesh": [6, 6, 1], "largest_force_eV_per_angstrom": 0.327, "relaxation_settled": true, "thickest_mixed_layer_angstrom": 0.0, "contact_atoms": 44, "contact_atoms_over_3.6_angstrom_from_the_semiconductors": 24, "structure_from_the_learned_potential": {"lattice_angstrom": [[2.555, 5.11, 0.0], [-5.11, 2.555, 0.0], [1.86, 0.817, 30.653]], "species": ["V", "V", "V", "V", "B", "B", "B", "B", "V", "V", "V", "V", "V", "V", "N", "N", "N", "B", "B", "B", "B", "B", "N", "N", "N", "N", "N", "B", "B", "B", "B", "B", "N", "N", "N", "N", "N", "B", "B", "B", "B", "B", "N", "N", "N", "N", "N", "B", "B", "B", "B", "B", "N", "N", "N", "N", "N", "B", "B", "B", "B", "B", "N", "N", "N", "N", "N", "B", "B", "B", "B", "B", "N", "N", "N", "N", "N", "B", "B", "B", "B", "B", "N", "N", "N", "N", "N", "B", "B", "B", "B", "B", "N", "N", "N", "N", "N", "B", "B", "B", "B", "B", "N", "N", "N", "N", "B", "V", "V", "V", "V", "V", "B", "B", "V", "B", "B", "V", "V", "V", "V", "B", "V", "B", "B", "V", "B", "V", "V", "V", "V", "B", "V", "B", "B", "V", "B"], "cartesian_positions_angstrom": [[-0.289, 1.776, -12.183], [-3.213, 2.319, -12.184], [1.72, 3.966, -12.176], [-1.2, 4.512, -12.167], [-1.605, 2.85, -10.721], [-4.865, 2.714, -10.713], [0.086, 3.4, -10.674], [-1.722, 6.155, -10.654], [-3.307, 4.425, -10.658], [0.516, 5.698, -10.644], [1.74, 3.98, -9.246], [-0.344, 1.697, -9.235], [-1.242, 4.483, -9.148], [-3.262, 2.462, -9.117], [0.496, 5.318, -8.556], [-3.237, 4.696, -8.528], [-1.425, 2.749, -7.98], [-4.683, 2.535, -7.27], [-2.406, 5.006, -7.25], [-0.162, 5.155, -7.234], [-0.309, 2.596, -7.059], [-2.657, 2.564, -7.042], [-2.528, 6.377, -6.421], [0.024, 1.275, -6.388], [0.015, 3.852, -6.339], [-0.019, 6.362, -6.265], [-2.56, 3.847, -6.224], [1.297, 3.84, -5.45], [-1.282, 1.237, -5.402], [-3.834, 3.864, -5.381], [-1.28, 6.378, -5.382], [-1.288, 3.842, -5.353], [1.29, 5.096, -4.522], [-1.266, 2.543, -4.516], [1.275, 2.571, -4.518], [-3.85, 2.559, -4.513], [-1.28, 5.11, -4.492], [0.002, 5.108, -3.603], [-2.558, 2.551, -3.613], [-2.558, 5.116, -3.603], [0.004, -0.006, -3.607], [0.003, 2.563, -3.609], [0.0, 6.387, -2.71], [-2.555, 3.832, -2.71], [-2.555, 6.387, -2.71], [0.0, 1.278, -2.71], [0.0, 3.832, -2.71], [1.278, 3.832, -1.807], [-1.278, 1.278, -1.807], [-1.278, 3.832, -1.807], [-1.278, 6.387, -1.807], [-3.832, 3.832, -1.807], [1.278, 5.11, -0.903], [-1.278, 2.555, -0.903], [-1.278, 5.11, -0.903], [-3.832, 2.555, -0.903], [-3.832, 5.11, -0.903], [-2.555, 5.11, 0.0], [0.0, 0.0, 0.0], [0.0, 2.555, 0.0], [0.0, 5.11, 0.0], [-2.555, 2.555, 0.0], [-2.555, 6.387, 0.903], [0.0, 1.278, 0.903], [0.0, 3.832, 0.903], [0.0, 6.387, 0.903], [-2.555, 3.832, 0.903], [-1.278, 3.832, 1.807], [-1.278, 6.387, 1.807], [-3.832, 3.832, 1.807], [1.278, 3.832, 1.807], [-1.278, 1.278, 1.807], [-1.278, 5.11, 2.71], [-3.832, 2.555, 2.71], [-3.832, 5.11, 2.71], [1.278, 5.11, 2.71], [-1.278, 2.555, 2.71], [0.002, 2.553, 3.604], [0.004, 5.111, 3.605], [-2.55, 2.558, 3.612], [-2.558, 5.104, 3.608], [-0.005, 0.001, 3.606], [-0.001, 3.833, 4.5], [-0.008, 1.277, 4.506], [-2.565, 6.383, 4.508], [-2.563, 3.83, 4.514], [-2.556, 1.279, 4.514], [-1.27, 3.826, 5.394], [-1.284, 6.388, 5.393], [1.268, 3.827, 5.411], [-3.853, 3.835, 5.41], [-1.271, 1.288, 5.422], [-1.268, 5.1, 6.28], [-3.86, 2.552, 6.302], [1.258, 2.545, 6.313], [-1.279, 2.572, 6.324], [1.271, 5.12, 6.327], [-2.527, 5.068, 7.179], [-2.583, 2.575, 7.205], [-0.013, 5.147, 7.204], [-2.58, 7.59, 7.25], [0.004, 2.624, 7.28], [-2.514, 6.293, 8.023], [-2.557, 1.336, 8.072], [-2.604, 3.827, 8.078], [0.024, 3.915, 8.135], [-0.118, 1.312, 8.61], [-3.588, 5.237, 9.35], [-4.062, 2.173, 9.365], [-1.322, 3.189, 9.445], [0.595, 5.342, 9.521], [-0.172, 1.399, 10.885], [1.969, 4.24, 10.935], [-3.001, 3.555, 10.966], [-1.433, 5.236, 10.983], [-2.438, 1.849, 10.974], [0.254, 3.664, 10.999], [-4.087, 2.236, 12.439], [-3.546, 5.147, 12.443], [-1.354, 3.135, 12.458], [0.668, 5.331, 12.46], [-3.0, 3.534, 13.959], [-0.161, 1.407, 13.954], [0.264, 3.68, 13.962], [1.967, 4.24, 13.959], [-1.442, 5.238, 13.961], [-2.439, 1.831, 13.961], [-1.349, 3.137, 15.464], [-3.542, 5.147, 15.464], [-4.087, 2.228, 15.464], [0.661, 5.329, 15.465], [-3.002, 3.532, 16.962], [-0.163, 1.405, 16.973], [0.265, 3.679, 16.965], [1.964, 4.245, 16.968], [-1.441, 5.237, 16.968], [-2.437, 1.832, 16.968]]}, "structure_relaxed_in_r2scan": {"lattice_angstrom": [[2.555, 5.11, 0.0], [-5.11, 2.555, 0.0], [2.0, 0.838, 30.659]], "species": ["V", "V", "V", "V", "B", "B", "B", "B", "V", "V", "V", "V", "V", "V", "N", "N", "N", "B", "B", "B", "B", "B", "N", "N", "N", "N", "N", "B", "B", "B", "B", "B", "N", "N", "N", "N", "N", "B", "B", "B", "B", "B", "N", "N", "N", "N", "N", "B", "B", "B", "B", "B", "N", "N", "N", "N", "N", "B", "B", "B", "B", "B", "N", "N", "N", "N", "N", "B", "B", "B", "B", "B", "N", "N", "N", "N", "N", "B", "B", "B", "B", "B", "N", "N", "N", "N", "N", "B", "B", "B", "B", "B", "N", "N", "N", "N", "N", "B", "B", "B", "B", "B", "N", "N", "N", "N", "B", "V", "V", "V", "V", "V", "B", "B", "V", "B", "B", "V", "V", "V", "V", "B", "V", "B", "B", "V", "B", "V", "V", "V", "V", "B", "V", "B", "B", "V", "B"], "cartesian_positions_angstrom": [[-0.392, 1.788, -12.232], [-3.314, 2.332, -12.222], [1.637, 3.967, -12.222], [-1.293, 4.516, -12.202], [-1.706, 2.854, -10.766], [-4.963, 2.706, -10.766], [-0.002, 3.392, -10.71], [-1.782, 6.169, -10.691], [-3.399, 4.429, -10.687], [0.426, 5.704, -10.672], [1.67, 3.961, -9.312], [-0.479, 1.679, -9.326], [-1.29, 4.489, -9.179], [-3.414, 2.517, -9.167], [0.493, 5.241, -8.553], [-3.253, 4.714, -8.514], [-1.423, 2.714, -7.986], [-4.718, 2.532, -7.293], [-2.418, 5.027, -7.242], [-0.211, 5.156, -7.249], [-0.292, 2.589, -7.069], [-2.658, 2.57, -7.073], [-2.537, 6.381, -6.396], [0.022, 1.279, -6.384], [0.012, 3.848, -6.347], [-0.033, 6.369, -6.282], [-2.557, 3.847, -6.231], [1.288, 3.854, -5.461], [-1.29, 1.242, -5.424], [-3.833, 3.862, -5.395], [-1.294, 6.381, -5.399], [-1.288, 3.835, -5.37], [1.285, 5.11, -4.52], [-1.268, 2.544, -4.509], [1.277, 2.576, -4.524], [-3.848, 2.556, -4.504], [-1.283, 5.108, -4.501], [-0.006, 5.107, -3.604], [-2.558, 2.551, -3.604], [-2.559, 5.115, -3.6], [-0.002, -0.001, -3.602], [0.007, 2.558, -3.605], [0.0, 6.387, -2.71], [-2.555, 3.832, -2.71], [-2.555, 6.387, -2.71], [0.0, 1.278, -2.71], [0.0, 3.832, -2.71], [1.278, 3.832, -1.807], [-1.278, 1.278, -1.807], [-1.278, 3.832, -1.807], [-1.278, 6.387, -1.807], [-3.832, 3.832, -1.807], [1.278, 5.11, -0.903], [-1.278, 2.555, -0.903], [-1.278, 5.11, -0.903], [-3.832, 2.555, -0.903], [-3.832, 5.11, -0.903], [-2.555, 5.11, 0.0], [0.0, 0.0, 0.0], [0.0, 2.555, 0.0], [0.0, 5.11, 0.0], [-2.555, 2.555, 0.0], [-2.555, 6.387, 0.903], [0.0, 1.278, 0.903], [0.0, 3.832, 0.903], [0.0, 6.387, 0.903], [-2.555, 3.832, 0.903], [-1.278, 3.832, 1.807], [-1.278, 6.387, 1.807], [-3.832, 3.832, 1.807], [1.278, 3.832, 1.807], [-1.278, 1.278, 1.807], [-1.278, 5.11, 2.71], [-3.832, 2.555, 2.71], [-3.832, 5.11, 2.71], [1.278, 5.11, 2.71], [-1.278, 2.555, 2.71], [0.002, 2.553, 3.616], [0.002, 5.109, 3.621], [-2.556, 2.557, 3.617], [-2.556, 5.111, 3.615], [-0.002, 0.003, 3.618], [0.002, 3.828, 4.515], [0.002, 1.279, 4.518], [-2.558, 6.386, 4.514], [-2.553, 3.834, 4.51], [-2.554, 1.283, 4.518], [-1.271, 3.832, 5.416], [-1.282, 6.386, 5.416], [1.277, 3.831, 5.426], [-3.839, 3.833, 5.428], [-1.269, 1.292, 5.428], [-1.268, 5.095, 6.305], [-3.848, 2.552, 6.317], [1.28, 2.552, 6.324], [-1.266, 2.572, 6.323], [1.278, 5.128, 6.32], [-2.524, 5.081, 7.212], [-2.562, 2.57, 7.22], [-0.0, 5.14, 7.222], [-2.582, 7.61, 7.257], [0.013, 2.603, 7.289], [-2.511, 6.326, 8.044], [-2.533, 1.317, 8.086], [-2.601, 3.816, 8.118], [0.045, 3.902, 8.143], [-0.067, 1.324, 8.547], [-3.518, 5.265, 9.413], [-4.016, 2.177, 9.366], [-1.275, 3.24, 9.465], [0.647, 5.367, 9.541], [-0.122, 1.428, 10.881], [2.018, 4.27, 10.946], [-2.958, 3.59, 10.978], [-1.391, 5.271, 10.999], [-2.386, 1.877, 10.972], [0.307, 3.7, 11.019], [-4.041, 2.269, 12.449], [-3.482, 5.192, 12.467], [-1.306, 3.17, 12.473], [0.715, 5.362, 12.472], [-2.953, 3.569, 13.958], [-0.112, 1.444, 13.944], [0.315, 3.711, 13.961], [2.013, 4.278, 13.956], [-1.394, 5.271, 13.964], [-2.391, 1.869, 13.957], [-1.305, 3.172, 15.456], [-3.492, 5.187, 15.447], [-4.038, 2.264, 15.447], [0.71, 5.358, 15.45], [-2.957, 3.564, 16.939], [-0.116, 1.435, 16.959], [0.313, 3.713, 16.938], [2.009, 4.279, 16.946], [-1.394, 5.269, 16.958], [-2.388, 1.871, 16.949]]}}], "notes_on_the_results": {"notes": ["the search could add or remove atoms at the chemical potentials given, as if from a reservoir, and the interface energy includes what that gained; had the two crystals been their only source, with pure elements left over, the same cells would give 4.89 J/m², or less if those elements reacted in turn"]}, "run_times": ["structure search with the learned potential PET-MAD, 2 runs (137 to 155 atoms): 1,117 to 1,231 s each on 16 vCPUs (AMD EPYC).", "r²SCAN relaxation in our DFT code (137 atoms): 98 s on 16 vCPUs (AMD EPYC).", "r²SCAN single point in our DFT code (137 atoms): 461 s on 16 vCPUs (AMD EPYC)."]}